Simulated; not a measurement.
{"title": "FNO breaking the Si–O back bond of (*O)₂SiF₂, on α-cristobalite SiO₂(101) with 4.9 F per nm² (after 1 HF)", "sort": "cleavage of a back bond", "process": "chemical etching, by neutral molecules or atoms in a vacuum, with no ions, light or solvent", "equation": "(*O)₂SiF₂ + FNO(g) → (*O)SiF₃ + *ONO", "notation": "A star marks an atom that is bound to the rest of the solid, a dot a dangling bond, and (g) one molecule or atom in the gas.", "surface": "α-cristobalite SiO₂(101) with 4.9 F per nm². The surface had already been through (*O)₃SiF + HF(g) → (*O)₂SiF₂ + *OH. Each earlier step gave the lowest such product that a search found, whatever its barrier.", "molecules": ["FNO, nitrosyl fluoride"], "series": [{"series": "A molecule breaks one of a surface atom's bonds (the proton's relay: none; the surface: α-cristobalite SiO₂(101) with 4.9 F per nm²; the site: 1; the bond: to *O (a back bond); the atom's end groups: F₂; the atom's bonds to the solid: 2; the earlier steps: 1 × HF)", "what_changes": "the etchant", "here": "FNO"}, {"series": "A molecule breaks one of a surface atom's bonds (the etchant: FNO; the proton's relay: none; the atom's end groups: F₂; the atom's bonds to the solid: 2; the earlier steps: 1 × HF; the kind of bond: one to the solid)", "what_changes": "the surface and its site", "here": "α-cristobalite SiO₂(101) with 4.9 F per nm²; site 1; (*O)₂SiF₂; bond to *O (a back bond)"}, {"series": "A molecule breaks one of a surface atom's bonds (the etchant: FNO; the proton's relay: none; the surface: α-cristobalite SiO₂(101) with 4.9 F per nm²; the site: 1; the atom's end groups at first: F; the kind of bond: one to the solid; the earlier steps' gas: HF)", "what_changes": "the number of earlier steps on that atom", "here": "1, (*O)₂SiF₂, bond to *O (a back bond)"}], "method": {"slab": "The slab was cut from the bulk crystal, with two sheets of tetrahedra. Its lowest layers are held at the bulk's places, and their cut bonds are capped with H. Its top was annealed with the learned potential PET-MAD-S 1.6, and r²SCAN+rVV10 then chose among several forms. For this record DFT relaxed all but the 40 held atoms of the slab's 106 (Si₃₂H₉O₅₆F₉), in a periodic cell of 12.86 by 12.86 Å at 99° (1.63 nm²) that is 25 Å high. The cell's sides and the held atoms' places were set beforehand, with our DFT code, another plane-wave PAW code.", "dft": "Plane-wave PAW DFT in VASP 6.6.1, with a cutoff of 500 eV, the Γ point alone, Gaussian smearing of 0.01 eV and a dipole correction. Each gas is one molecule in a box, at the same cutoff. The PAW datasets are VASP's F_GW_new, H_GW, N_GW_new, O_GW_new and Si, whose projectors are applied in real space on slabs. Structures were converged on r²SCAN+rVV10's own forces, to 0.03 eV/Å unless a doubt says otherwise, by our optimiser, in which a learned potential only chooses the next point. Each energy is then a single point from a fresh start, with its total moment held at a whole number. Where a closed shell on a slab had orbitals that polarise easily, or a narrow gap, a start with opposed moments was tried too, and a triplet if that won, if the gap was narrow or, in r²SCAN+rVV10, if one atom had filled and empty levels close together. A molecule with a small gap was tried at other total moments. Other methods began from r²SCAN+rVV10's moments, and on a slab kept an open shell's total. The lowest state is given, and that search can miss a lower one. The values in HSE06-D3(BJ), rev-vdW-DF2 and RPBE are such single points on r²SCAN+rVV10's structures, and not those methods' own minima or saddles. RPBE has no dispersion term, so can put a state that dispersion binds, as it does a large adsorbed molecule, far too high. Short launches in RPBE start each run, seed its spins, and print the charges of r²SCAN+rVV10's orbitals, which they then hold still. Their energies and forces, of which VASP can warn, aren't used. HSE06's exact exchange is on VASP's coarser grid (PRECFOCK = Fast), which by an estimate puts about 1% of such cases off by 0.02 to 0.05 eV, or over 10% of a small value.", "search": "Paths were searched with the potential PET-MAD (PET-MAD-S 1.6, learned from r²SCAN without spin), with D3(BJ) added. From 2 choices of reacting atoms it relaxed 112 poses with the bonds half made, tried to climb from 19 of them to saddles, and drove the bonds from 10 other starts, and found 3 paths, repeats included. 5 of the lowest paths were then tried in DFT. Each saddle has a negative curvature in DFT, and was followed down on both sides. A lower path, or another reaction altogether, may exist. Any barrier between the gas and the path's start wasn't searched for in DFT. Beside those counts, a second search from 40 new starts, with another learned potential, offered DFT two further paths. Paths that begin after some other reaction were refused. That was so for 3 of the first search's tries, so another reaction may come first. The lowest product was also sought by a second search, from new starts. ", "zero_point_terms": "They are harmonic, from the vibrations of 9 atoms at and around the reacting bonds, with all the others held. DFT's are from central differences of 0.03 Å, which soften the turning of an X–H, so that a free H₂'s or HF's reads up to about 200i cm⁻¹. "}, "known_errors": ["Where 17 saddles from the same search were set against experiments, mostly for small molecules on silicon and metals, r²SCAN+rVV10's energy from the gas was off by 0.38 eV on average (70% of their mean size), and too low in 16. Against seven measured activation energies of eliminations from silanes, halodisilanes and germanes in the gas, r²SCAN+rVV10 with zero-point terms was off by 0.18 eV on average (8%), and missed our mark on the changes between like reactions (0.28 eV off, or about 100% of their mean size). On those molecules ωB97M-V (7%) and CCSD(T) (5%) met our marks. The highest step of one atom's removal didn't predict the measured activation energies of eight whole etches of Si and SiO₂, and missed our mark. Three of those, all by halogens or their atoms, had a stage for which no path to a stable product was found, and the other five were off by 0.8 eV on average (about 80%). These checks, and any counts of repeated searches, are from calculations in our DFT code, another code. The quickest 26 of 28 steps that were searched afresh in both codes had the same sort of outcome, though in one a search found only a part of the path. Their r²SCAN+rVV10 barriers and other energies differed by a mean 0.018 eV (under 2%), and by at most 0.05 eV but for two reaction energies (0.13 and 0.28 eV), whose searches probably found different products. The other 2 weren't compared.", "In a random 44 steps with a whole barrier, a harder search from another seed moved that by a mean 0.04 eV (3%), and lowered no highest saddle by over 0.05 eV, but in two it found only a barrier 0.3 or 0.5 eV (5 or 48%) higher. Of eight with a partial or stray path, it lowered one by 1.05 eV (75% of those barriers' mean). Of 11 with no barrier, it gave a saddle in one. ", "Energies are electronic ones, extrapolated to no smearing, with no zero-point, thermal or entropy terms and no spin–orbit coupling. They hold for this slab and coverage, and the slab's size wasn't varied for this case.", "A surface that earlier steps prepared may not be in its lowest form. "], "doubts": ["In this step both of the molecule's halves form new bonds. A step in which one atom is taken and the rest escapes as a radical wasn't searched, and may be easier.", "Some of these results are doubtful; see the notes after them."], "reacting_bonds": {"mechanism_searched": "The reacting Si atom gains F, and the O atom from which it parts gains NO.", "site_and_mechanism": "directly", "bonds_to_form": ["Si81–F107", "O85–N108"], "bonds_to_break": ["F107–N108", "Si81–O85"]}, "outcome": "Two saddles were found on the path. ", "values": [{"quantity": "barrier", "definition": "The energy of saddle 2 less that of the path's start. It's the path's largest rise from a minimum to a later saddle. Each method takes its own largest such value, among the sound states that it calculated, so in HSE06-D3(BJ) and RPBE it's from the path's start to saddle 1.", "eV": {"r²SCAN+rVV10": 0.4, "HSE06-D3(BJ)": 0.62, "rev-vdW-DF2": 0.44, "RPBE": 0.81}, "agreement": "The slab's 3 methods with dispersion span 0.22 eV, or 55% of r²SCAN+rVV10's value.", "zero_point_term_to_add_eV": {"r²SCAN+rVV10": 0.01}}, {"quantity": "saddle's energy from the gas", "definition": "The energy of saddle 2 less that of the reactants apart. It's negative where the saddle lies below the gas's level. Each method takes its own largest such value, among the sound states that it calculated, so in HSE06-D3(BJ) and RPBE it's from the reactants apart to saddle 1.", "eV": {"r²SCAN+rVV10": 0.18, "HSE06-D3(BJ)": 0.49, "rev-vdW-DF2": 0.29, "RPBE": 0.98}, "agreement": "The slab's 3 methods with dispersion agree on the sign, and span 0.31 eV, or 172% of r²SCAN+rVV10's value. RPBE, without dispersion, has the same sign as r²SCAN+rVV10.", "zero_point_term_to_add_eV": {"r²SCAN+rVV10": 0.04}}, {"quantity": "reverse barrier", "definition": "The energy of saddle 2 less that of the path's end. It's the largest such rise on the way back from the path's end. Each method takes its own largest such value, among the sound states that it calculated, so in HSE06-D3(BJ) and RPBE it's from the path's end to saddle 1.", "eV": {"r²SCAN+rVV10": 0.34, "HSE06-D3(BJ)": 0.44, "rev-vdW-DF2": 0.33, "RPBE": 0.46}, "agreement": "The slab's 3 methods with dispersion span 0.11 eV, or 32% of r²SCAN+rVV10's value.", "zero_point_term_to_add_eV": {"r²SCAN+rVV10": 0.0}}, {"quantity": "largest rise", "definition": "Each method's own largest rise from one state to a later one, between the reactants and the products, among the states that it calculated. In r²SCAN+rVV10 it's from the path's start to saddle 2.", "eV": {"r²SCAN+rVV10": 0.4, "HSE06-D3(BJ)": 0.62, "rev-vdW-DF2": 0.44, "RPBE": 0.98}, "agreement": "The slab's 3 methods with dispersion span 0.22 eV, or 55% of r²SCAN+rVV10's value.", "zero_point_term_to_add_eV": {"r²SCAN+rVV10": 0.01}}, {"quantity": "adsorption energy", "definition": "The energy of the path's start less that of the reactants apart. It's negative where the gas binds, before it reacts. Only places near the reacting sites were searched.", "eV": {"r²SCAN+rVV10": -0.21, "HSE06-D3(BJ)": -0.13, "rev-vdW-DF2": -0.15, "RPBE": 0.17}, "agreement": "The slab's 3 methods with dispersion agree on the sign, and span 0.08 eV, or 38% of r²SCAN+rVV10's value. RPBE, without dispersion, has the opposite sign to r²SCAN+rVV10.", "zero_point_term_to_add_eV": {"r²SCAN+rVV10": 0.02}}, {"quantity": "reaction energy", "definition": "The energy of the path's end less that of the reactants apart. It's negative where the step releases energy. The product is the minimum in which this path ends, and may not be the lowest.", "eV": {"r²SCAN+rVV10": -0.16, "HSE06-D3(BJ)": 0.06, "rev-vdW-DF2": -0.04, "RPBE": 0.53}, "agreement": "The slab's 3 methods with dispersion disagree on the sign, and span 0.22 eV, or 138% of r²SCAN+rVV10's value. RPBE, without dispersion, has the opposite sign to r²SCAN+rVV10.", "zero_point_term_to_add_eV": {"r²SCAN+rVV10": 0.04}}, {"quantity": "reaction energy to the lowest product found", "definition": "The same equation's energy, to the lowest product of a separate search over sites and conformers, which a learned potential proposed and DFT relaxed. No path to that product is given. This case's series take this value. Its route or site: directly. In it O78 is bonded to N108 and Si54; Si81 is bonded to F105, F101, F107 and O85; F107 is bonded to Si81; N108 is bonded to O109 and O78.", "eV": {"r²SCAN+rVV10": -0.39, "HSE06-D3(BJ)": -0.2, "rev-vdW-DF2": -0.28, "RPBE": 0.26}, "agreement": "The slab's 3 methods with dispersion agree on the sign, and span 0.19 eV, or 49% of r²SCAN+rVV10's value. RPBE, without dispersion, has the opposite sign to r²SCAN+rVV10."}], "rate_constants": {"about": "log₁₀ of rates in s⁻¹ over one saddle at one site, by harmonic transition-state theory. Each takes its method's energies, and r²SCAN+rVV10's quantum vibrations of the atoms that the zero-point terms cover, with those under 50 cm⁻¹ raised to that. The spread is that of the methods with dispersion. It isn't the whole error, since tunnelling, other paths, anharmonic motion and the other atoms' entropy are left out. None is given where a barrier is too low for the theory, or from a molecule that the method binds by under 3kT. They haven't been checked against measurements, and aren't rates of growth or etching.", "tables": [{"of": "From the gas over saddle 2. It's for a free site and an ideal gas at 1 Torr, and holds while adsorbed molecules mostly desorb again. None is given where they would mostly fill the site.", "rates": [{"celsius": 25, "log10_per_second": {"r²SCAN+rVV10": -3.1, "HSE06-D3(BJ)": -8.1, "rev-vdW-DF2": -5.0, "RPBE": -16.4}, "spread_in_decades": 5.0}, {"celsius": 250, "log10_per_second": {"r²SCAN+rVV10": -1.3, "HSE06-D3(BJ)": -4.2, "rev-vdW-DF2": -2.4, "RPBE": -8.9}, "spread_in_decades": 2.9}, {"celsius": 600, "log10_per_second": {"r²SCAN+rVV10": -0.2, "HSE06-D3(BJ)": -1.9, "rev-vdW-DF2": -0.8, "RPBE": -4.7}, "spread_in_decades": 1.7}]}, {"of": "From the path's start over saddle 2. The molecule can desorb instead, so this doesn't rank gases by how readily they react.", "rates": [{"celsius": 25, "log10_per_second": {"r²SCAN+rVV10": 4.2, "HSE06-D3(BJ)": 0.7, "rev-vdW-DF2": 3.5, "RPBE": null}, "spread_in_decades": 3.5}, {"celsius": 250, "log10_per_second": {"r²SCAN+rVV10": 7.1, "HSE06-D3(BJ)": null, "rev-vdW-DF2": null, "RPBE": null}}]}, {"of": "Backwards from the path's end over saddle 2.", "rates": [{"celsius": 25, "log10_per_second": {"r²SCAN+rVV10": 6.4, "HSE06-D3(BJ)": 5.1, "rev-vdW-DF2": 6.6, "RPBE": 4.7}, "spread_in_decades": 1.5}, {"celsius": 250, "log10_per_second": {"r²SCAN+rVV10": 8.9, "HSE06-D3(BJ)": 8.1, "rev-vdW-DF2": 9.0, "RPBE": 7.9}, "spread_in_decades": 0.9}, {"celsius": 600, "log10_per_second": {"r²SCAN+rVV10": 10.2, "HSE06-D3(BJ)": 9.7, "rev-vdW-DF2": 10.3, "RPBE": 9.6}, "spread_in_decades": 0.6}]}]}, "notes": ["Where two minima follow each other on the path, the saddle between them wasn't located. They can differ in conformation or in bonding.", "No saddle was located between the path's start and intermediate 1. But a chain of 18 DFT points joins them, in steps of at most 0.45 Å for an atom and 0.15 Å for a bond, and in r²SCAN+rVV10 its top lies at +0.11 eV, against +0.18 eV for saddle 2."], "states": {"about": "All of these are r²SCAN+rVV10's, unless a key names another method. An atom's number is its place in the cell, and a bonded neighbour is any atom within about 1.3 times the sum of the covalent radii, which at a saddle can be a mere contact. Energies count from the surface before the step, with any arriving gas far away. An imaginary wavenumber is from DFT's curvature along a direction that the optimiser's model gave, so its size is roughly a lower limit. Stiff vibrations are the harmonic ones above 1300 cm⁻¹, of the atoms around the reacting bonds alone. A slab's gap and edges are those of the whole thin slab at its k-points, surface states and underside included, so they aren't the material's own. Where a molecule has no bound empty level, its LUMO is a state of its box. The dipole is the whole cell's, and is positive where its positive end is on top. Bader's charges are from VASP's smooth valence density, in basins that critic2 found, and in tests lay up to 0.23 e from those of our DFT code (about 6% of Si's, and 10% of H's). ", "in_order": [{"state": "the surface before the step", "is": "a minimum", "lengths_Å": {"Si81–O85": 1.6}, "bonded_neighbours_Å": {"Si81": "F101 1.57, F105 1.58, O78 1.59, O85 1.60", "O85": "Si81 1.60, Si61 1.61"}, "bader_charges_e": {"Si81": 3.28, "O85": -1.62}, "gap_eV": {"r²SCAN+rVV10": 6.99, "HSE06-D3(BJ)": 8.18}, "band_edges_from_the_vacuum_eV": {"r²SCAN+rVV10": {"highest_filled": -9.26, "lowest_empty": -2.27}, "HSE06-D3(BJ)": {"highest_filled": -10.2, "lowest_empty": -2.02}}, "dipole_e_Å": -0.99, "angles_deg": {"Si81–O85–Si61": 148}}, {"state": "the arriving gas", "is": "a molecule of NOF", "lengths_Å": {"F107–N108": 1.54}, "stiff_vibrations_per_cm": [1976], "bonded_neighbours_Å": {"F107": "N108 1.54", "N108": "O109 1.13, F107 1.54"}, "bader_charges_e": {"F107": -0.39, "N108": 0.9}, "homo_lumo_gap_eV": {"r²SCAN+rVV10": 4.02, "HSE06-D3(BJ)": 5.59}}, {"state": "the path's start", "is": "a minimum", "energy_eV": -0.21, "lengths_Å": {"Si81–F107": 3.02, "O85–N108": 3.0, "F107–N108": 1.55, "Si81–O85": 1.6}, "stiff_vibrations_per_cm": [1984], "bonded_neighbours_Å": {"Si81": "F101 1.56, F105 1.58, O78 1.60, O85 1.60", "O85": "Si81 1.60, Si61 1.61", "F107": "N108 1.55", "N108": "O109 1.13, F107 1.55"}, "bader_charges_e": {"Si81": 3.28, "O85": -1.62, "F107": -0.4, "N108": 0.93, "sum over the atoms from the gas": 0.0}, "gap_eV": {"r²SCAN+rVV10": 4.0, "HSE06-D3(BJ)": 5.57}, "dipole_e_Å": -1.02}, {"state": "intermediate 1", "is": "a minimum", "energy_eV": 0.11, "lengths_Å": {"Si81–F107": 1.76, "O85–N108": 2.2, "F107–N108": 1.94, "Si81–O85": 1.73}}, {"state": "saddle 1", "is": "a saddle", "energy_eV": 0.16, "lengths_Å": {"Si81–F107": 1.68, "O85–N108": 2.07, "F107–N108": 2.07, "Si81–O85": 1.78}, "angles_deg": {"N108–F107–Si81": 101, "O85–Si81–F107": 83, "F107–N108–O85": 67, "Si81–O85–N108": 97}, "stiff_vibrations_per_cm": [2182], "bonded_neighbours_Å": {"Si81": "F101 1.59, F105 1.63, F107 1.68, O78 1.67, O85 1.78", "O85": "Si61 1.62, Si81 1.78", "F107": "Si81 1.68", "N108": "O109 1.10"}, "bader_charges_e": {"Si81": 3.29, "O85": -1.42, "F107": -0.74, "N108": 1.05, "sum over the atoms from the gas": -0.19}, "gap_eV": {"r²SCAN+rVV10": 2.53, "HSE06-D3(BJ)": 3.87}, "dipole_e_Å": -0.86}, {"state": "intermediate 2", "is": "a minimum", "energy_eV": 0.14, "lengths_Å": {"Si81–F107": 1.63, "O85–N108": 1.95, "F107–N108": 2.26, "Si81–O85": 1.88}}, {"state": "saddle 2", "is": "a saddle", "energy_eV": 0.18, "lengths_Å": {"Si81–F107": 1.59, "O85–N108": 1.79, "F107–N108": 2.47, "Si81–O85": 2.22}, "angles_deg": {"N108–F107–Si81": 93, "O85–Si81–F107": 78, "F107–N108–O85": 68, "Si81–O85–N108": 96}, "stiff_vibrations_per_cm": [2086], "bonded_neighbours_Å": {"Si81": "F101 1.58, F107 1.59, F105 1.60, O78 1.62, O85 2.22", "O85": "Si61 1.62, Si81 2.22", "F107": "Si81 1.59", "N108": "O109 1.11"}, "bader_charges_e": {"Si81": 3.28, "O85": -1.21, "F107": -0.82, "N108": 0.95, "sum over the atoms from the gas": -0.38}, "gap_eV": {"r²SCAN+rVV10": 2.94, "HSE06-D3(BJ)": 4.48}, "dipole_e_Å": -0.91}, {"state": "the path's end", "is": "a minimum", "energy_eV": -0.16, "lengths_Å": {"Si81–F107": 1.57, "O85–N108": 1.72, "F107–N108": 2.63, "Si81–O85": 2.88}, "stiff_vibrations_per_cm": [2028], "bonded_neighbours_Å": {"Si81": "F105 1.56, F101 1.57, F107 1.57, O78 1.60", "O85": "Si61 1.62, N108 1.72", "F107": "Si81 1.57", "N108": "O109 1.12, O85 1.72"}, "bader_charges_e": {"Si81": 3.28, "O85": -1.17, "F107": -0.83, "N108": 0.9, "sum over the atoms from the gas": -0.42}, "gap_eV": {"r²SCAN+rVV10": 3.04, "HSE06-D3(BJ)": 4.65}, "dipole_e_Å": -0.79}]}, "structures": {"about": "Positions in Å of the reacting groups and the atoms that hold them, with the vacuum along +z. The minima and saddles are r²SCAN+rVV10's. The slab is periodic in its plane, so two bonded atoms may be printed a cell apart.", "the path's start": "Si61 7.42 14.01 11.83; O78 3.82 13.38 12.38; Si81 4.95 13.22 13.50; O85 6.42 13.31 12.88; F101 4.74 14.34 14.57; F105 4.73 11.80 14.17; F107 6.86 12.61 15.75; N108 8.29 12.85 15.19; O109 8.85 11.88 15.13", "saddle 1": "Si61 7.46 13.95 11.81; O78 4.31 13.43 12.10; Si81 4.94 13.14 13.62; O85 6.57 13.17 12.91; F101 5.03 14.55 14.35; F105 3.50 12.56 14.14; F107 5.66 12.08 14.71; N108 7.61 12.75 14.65; O109 8.26 11.87 14.52", "saddle 2": "Si61 7.50 13.94 11.79; O78 4.14 13.37 12.23; Si81 4.60 13.36 13.78; O85 6.63 13.13 12.90; F101 5.27 14.70 14.31; F105 3.17 13.45 14.49; F107 5.12 12.03 14.47; N108 7.47 12.80 14.45; O109 8.25 12.01 14.33", "the path's end": "Si61 7.53 13.95 11.77; O78 3.70 13.21 12.51; Si81 4.06 13.18 14.07; O85 6.65 13.07 12.82; F101 4.88 14.45 14.47; F105 2.77 13.16 14.96; F107 4.85 11.87 14.45; N108 7.33 12.75 14.37; O109 8.26 12.13 14.31"}, "notes_on_the_results": {"doubts": ["Another proposed path, which might be lower, came to nothing in DFT. The etchant had already reacted where the path began."]}, "run_times": ["search for the lowest product with the learned potential PET-MAD and D3(BJ), 3 runs (106 to 109 atoms): 309 to 727 s each on 16 vCPUs (AMD EPYC, Intel Xeon).", "relaxations with the learned potential PET-MAD and D3(BJ) (106 atoms): 180 s on 8 vCPUs (Intel Xeon).", "search for the step's paths with the learned potential PET-MAD and D3(BJ) (109 atoms): 5,007 s on 16 vCPUs (AMD EPYC).", "starts for a second search with the learned potential PET-MAD and D3(BJ) (109 atoms): 403 s on 8 vCPUs (AMD EPYC).", "searches for saddles and their ends with a learned potential, and not DFT (109 atoms): 82 s on one shared H100.", "single points on a second search's paths with the learned potential PET-MAD and D3(BJ) (109 atoms): 94 s on 4 vCPUs (AMD EPYC).", "first guesses at the step's saddles with the learned potential PET-MAD and D3(BJ) (109 atoms): 349 s on 16 vCPUs (Intel Xeon).", "relaxations with a learned potential, and not DFT (109 atoms): 75 s on one shared H100.", "checks of the proposed structures with the learned potential PET-MAD and D3(BJ) (109 atoms): 20 s on 8 vCPUs (AMD EPYC).", "single points of a molecule or a capped cluster in HSE06-D3(BJ), ωB97M-V, r²SCAN+rVV10, in a triple-zeta basis, in PySCF, 2 runs (3 to 10 atoms): 19 to 59 s each on 8 vCPUs (AMD EPYC, Intel Xeon).", "CCSD(T) of a molecule or a capped cluster in a triple-zeta basis, with MP2 in a quadruple-zeta one, in PySCF, 2 runs (3 to 10 atoms): 12 to 97 s each on 8 vCPUs (AMD EPYC, Intel Xeon)."]}